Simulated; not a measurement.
{"formula": "Sr2Pt4Al5", "space_group": "Fmmm", "property": "relaxed structure and formation energy", "method": {"name": "r²SCAN", "program": "our DFT code", "known_error": "On alloys and other crystals with few anions or none in our tests, it missed measured formation enthalpies by 0.05 eV per atom and volumes by 1.5% on average. Its competing phases and elements may have used any of our builds. Put on one zero, their energies agreed within 0.13 meV per atom in nine of ten, but about one magnetic run in fifty ended in another state."}, "notes": ["A learned potential took the relaxation's first steps, and DFT finished it. No distortion of lower symmetry was looked for, except any that an order of spins or orbitals brings, so the crystal may be unstable against one.", "The values with spin–orbit coupling rest on a further run, with no atom moved. All the others leave it out. In our tests on six compounds, our DFT code and VASP differed by 0.01 eV per atom on average in the coupling's effect on the formation energy.", "The hull is built from a list of measured and predicted phases of these elements, in the same method. Most of those were relaxed by a learned potential and then loosely by DFT, which in a few left the potential's cell as it was.", "In our tests the cohesive energies of 22 transition metals missed by 0.4 eV per atom on average, and a compound carries its elements' errors in proportion.", "The states at the Fermi level are averaged over about 0.1 eV.", "A label such as Al1 counts that element's sites, in the structure's order.", "The formation energy is relative to fcc Sr (ferromagnetic in r²SCAN, unlike the real metal; the moments lower that metal by about 8 meV per Sr atom), fcc Pt and fcc Al.", "Our list of phases has no other structure of this formula, so none was compared."], "values": {"formation_energy_eV_per_atom": -0.945, "energy_above_hull_meV_per_atom": 91, "cohesive_energy_eV_per_atom": 4.97, "band_gap_eV": 0.0, "states_at_fermi_level_per_eV_per_atom": 0.35, "unenhanced_sommerfeld_coefficient_mJ_per_K2_per_mol_of_atoms": 0.81, "density_g_per_cm3": 7.89, "volume_Å3_per_atom": 20.87, "magnetic_order": "none", "formation_energy_with_spin_orbit_eV_per_atom": -0.922, "band_gap_with_spin_orbit_eV": 0.0, "states_at_fermi_level_with_spin_orbit_per_eV_per_atom": 0.36, "dimensions_of_bonding": 3, "is_polar": false, "nearest_neighbours_Å": {"Pt–Al": 2.42, "Sr–Pt": 3.37}, "neighbours": {"Sr": "6 Pt (2 at 3.37 and 4 at 3.45 Å), 10 Al (4 at 3.50, 2 at 3.62 and 4 at 3.90 Å) and 3 Sr (2 at 3.81 and 1 at 4.22 Å) [2 more Pt at 4.15 Å]", "Pt": "5 Al (1 at 2.42, 2 at 2.51 and 2 at 2.52 Å), 1 Pt at 3.33 Å and 3 Sr (1 at 3.37 and 2 at 3.45 Å)", "Al1": "4 Pt at 2.42 Å, 4 Al at 3.28 Å and 4 Sr at 3.62 Å", "Al2": "4 Pt at 2.52 Å, 6 Al (2 at 2.93, 2 at 3.28 and 2 at 3.33 Å) and 4 Sr at 3.90 Å", "Al3": "4 Pt at 2.51 Å, 2 Al at 2.93 Å and 4 Sr at 3.50 Å [2 more Al at 3.33 Å]"}, "lowest_mixture_of_other_formulas": [{"formula": "Sr4Pt9Al13", "space_group": "P-6m2", "share_of_atoms": 0.473, "formation_energy_eV_per_atom": -1.025, "structure_is_by_analogy": true}, {"formula": "SrPt2Al2", "space_group": "I4/mmm", "share_of_atoms": 0.455, "formation_energy_eV_per_atom": -1.071, "structure_is_from": "OQMD"}, {"formula": "SrPtAl2", "space_group": "Cmcm", "share_of_atoms": 0.073, "formation_energy_eV_per_atom": -0.888, "structure_is_by_analogy": true}], "energy_above_that_mixture_meV_per_atom": 91}, "structure": {"cell": {"a": 5.87, "b": 11.752, "c": 13.312}, "sites": [["Sr", "8i", 0, 0, 0.3414], ["Pt", "16m", 0, 0.1491, 0.1251], ["Al", "4a", 0, 0, 0], ["Al", "8e", 0.25, 0.25, 0], ["Al", "8f", 0.25, 0.25, 0.25]], "relaxed_in": "r²SCAN", "before_relaxation": {"source": "a calculated one from the Alexandria database", "space_group": "Fmmm", "cell": {"a": 5.871, "b": 11.204, "c": 13.985}, "sites": [["Sr", "8i", 0, 0, 0.3456], ["Pt", "16m", 0, 0.1496, 0.1284], ["Al", "4a", 0, 0, 0], ["Al", "8e", 0.25, 0.25, 0], ["Al", "8f", 0.25, 0.25, 0.25]]}}, "notes_on_the_results": {"notes": ["No lower state came from starting with parallel spins."]}, "run_times": {"relaxation_and_ground_state": ["The learned potential PET-MAD, first guess at the structure, which DFT may not use (11 atoms): 10 s on 4 vCPUs (AMD EPYC).", "Our DFT code, r²SCAN single point, 4 runs (11 atoms): from 13 s to 27 s (both of those: 160 k-points, spin-polarised, light settings) on 4 vCPUs, summing to 74 s.", "Our DFT code, r²SCAN single point (11 atoms, 480 k-points): 14 s on 16 vCPUs (Intel Xeon).", "Our DFT code, r²SCAN relaxation (11 atoms, 240 k-points, 6 steps): 16 s on 16 vCPUs (Intel Xeon).", "Our DFT code, r²SCAN single point with band energies (11 atoms, 240 k-points, bands at 186 k-points): 13 s on 16 vCPUs (Intel Xeon).", "Our DFT code, r²SCAN single point with density of states (11 atoms, 5×5×5 k-mesh, 10×10×10 k-mesh for the density of states): 14 s on 16 vCPUs (Intel Xeon).", "Our DFT code, r²SCAN+SOC single point with density of states (11 atoms, 5×5×5 k-mesh, 10×10×10 k-mesh for the density of states): 34 s on 16 vCPUs (Intel Xeon).", "Together these used 30 vCPU-minutes."]}}